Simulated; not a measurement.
{"formula": "CaLa2Ni6", "space_group": "P6/mmm", "property": "plasma frequency and Fermi velocity", "method": {"name": "r²SCAN", "program": "The DFT code and BoltzTraP2 26.3.1", "known_error": "In our tests on 28 metals, its plasma frequencies missed the measured ones by 13% in the median and were mostly too high, most of all in the magnets Fe and FeSn, at 1.7 and 2.6 times the measured."}, "notes": ["BoltzTraP2 interpolated the bands from 168 irreducible k-points. The sums over the Fermi surface are at 300 K, without spin–orbit coupling. The plasma frequency is Drude's, unscreened. All electrons are taken to have one mean free path λ, which isn't calculated. Correlations that make electrons heavier are left out.", "These are the figures of the magnetic order that is given, and can change much with that order."], "caution": "The crystal's structure or ground state is in some doubt; see the notes after the results.", "structure": {"cell": {"a": 6.914, "c": 4.056}, "sites": [["Ca", "1a", 0, 0, 0], ["La", "2c", "1/3", "2/3", 0], ["Ni", "6k", 0.3331, 0, 0.5]], "relaxed_in": "r²SCAN", "starting_structure": "a calculated one from the Alexandria database"}, "values": {"plasma_frequency_eV": 2.85, "rms_fermi_velocity_1e5_m_per_s": 4.16, "resistivity_times_mean_free_path_1e-16_ohm_m2": 27.7, "lowest_plasma_frequency_eV": 2.76, "highest_plasma_frequency_eV": 3.01, "resistivity_times_mean_free_path_along_best_axis_1e-16_ohm_m2": 26.7, "resistivity_times_mean_free_path_along_worst_axis_1e-16_ohm_m2": 28.2}, "ground_state": {"method": "r²SCAN", "program": "dft", "energy_above_hull_meV_per_atom": 45, "magnetic_order": "antiferromagnetic", "kind_of_order_is_decided_in_this_method": false}, "notes_on_the_results": {"notes": ["The plasma frequency is 2.76 eV in the ab plane and 3.01 along c, with a root mean square of 2.85. On their own k-mesh, these sums have 0.33 states per eV and atom at the Fermi level.", "The resistivity times λ is 28.2 × 10⁻¹⁶ Ω m² in the ab plane and 26.7 along c, with a harmonic mean of 27.7.", "The remaining notes are on the crystal's structure and ground state.", "The magnetic order is undecided, since the lowest states are too close to rank with confidence. DFT often gives a metal weak moments that the real one lacks, so this one's may not be real."]}, "run_times": {"this_property": ["r²SCAN single point with band energies, 7 runs (18 atoms, 294 k-points, spin-polarised): from 29 s (bands at 32 k-points) to 74 s (bands at 160 k-points) on 16 vCPUs (AMD EPYC), summing to 7.0 min.", "BoltzTraP2, band interpolation and Boltzmann transport, 3 runs (18 atoms, 26 bands): from 6 s (32 irreducible k-points) to 7 s (168 irreducible k-points) on 4 vCPUs (AMD EPYC), summing to 20 s.", "Together these used 1.9 vCPU-hours."]}}